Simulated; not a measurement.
{"formula": "C12H15ClN2O5", "space_group": "P-1", "property": "orbital make-up of the electronic states", "method": {"name": "r²SCAN+rVV10, with Löwdin's projections of the states", "program": "our DFT code", "known_error": "In our tests on 61 crystals, our DFT code and VASP agreed within 0.05 eV on a centre and 1 point on a share nine times in ten, but another choice of orbitals often changes a share by 10 to 60% of itself, and typically moves a centre by 0.1 eV, or by 0.3 for an early metal's d and 0.7 for a metal's p."}, "notes": ["Our DFT code projects the states on free atoms' orbitals, made orthogonal by Löwdin's method, and our own script averages over energy, so counts and shares are approximate.", "A shell's centre is the mean energy of the middle 80% of its filled states, over all its element's atoms, and its marks are the means around their 10% and 90% points. Its count includes its share of the bonds, so a formally empty shell has one too.", "Energies are from the valence-band top, and states are counted down to −12 eV. A shell may have gaps between its marks, so its centre is a mean and needn't be a level. Weight in a distant band can pull a mark far out, and the centre too.", "The shares of the highest filled and the lowest empty state are means over any states that are degenerate with them. Those within 0.3 eV can differ, since a flatter band nearby can outweigh that state.", "The rest of the states lies in shells that aren't named, such as most elements' outer s, or in no orbital, as between the atoms.", "The remaining notes are on the crystal's structure and ground state.", "In a crystal of molecules, the gap in r²SCAN+rVV10 was typically 35 to 45% narrower than by G₀W₀ in our tests."], "caution": "Some of these results are doubtful; see the notes after them.", "structure": {"cell": {"a": 7.953, "b": 8.529, "c": 9.847, "alpha": 89.58, "beta": 81.57, "gamma": 100.43}, "sites": [["C", "2i", 0.0236, 0.1508, 0.2949], ["C", "2i", 0.0599, 0.5889, 0.6918], ["C", "2i", 0.0289, 0.4476, 0.1748], ["C", "2i", 0.0581, 0.7391, 0.6329], ["C", "2i", 0.1058, 0.1858, 0.1599], ["C", "2i", 0.1089, 0.3365, 0.102], ["C", "2i", 0.1874, 0.0639, 0.0811], ["C", "2i", 0.3695, 0.7041, 0.8886], ["C", "2i", 0.4465, 0.2376, 0.3716], ["C", "2i", 0.4591, 0.3889, 0.306], ["C", "2i", 0.4454, 0.586, 0.8284], ["C", "2i", 0.5241, 0.1241, 0.3047], ["H", "2i", 0.0224, 0.0366, 0.3437], ["H", "2i", 0.022, 0.1669, 0.777], ["H", "2i", 0.0309, 0.5642, 0.1294], ["H", "2i", 0.1422, 0.3869, 0.6777], ["H", "2i", 0.2018, 0.1993, 0.8205], ["H", "2i", 0.1737, 0.3657, -0.002], ["H", "2i", 0.2956, 0.6916, 0.9905], ["H", "2i", 0.31, 0.4878, 0.4579], ["H", "2i", 0.3742, 0.2116, 0.4739], ["H", "2i", 0.3355, 0.8346, 0.1722], ["H", "2i", 0.3311, 0.9363, 0.8741], ["H", "2i", 0.3929, 0.6079, 0.3106], ["H", "2i", 0.4342, 0.473, 0.8828], ["H", "2i", 0.516, 0.0056, 0.3479], ["H", "2i", 0.4742, 0.1869, 0.8736], ["O", "2i", 0.1414, 0.2228, 0.7453], ["O", "2i", 0.1461, 0.488, 0.6215], ["O", "2i", 0.1723, 0.9264, 0.1352], ["O", "2i", 0.2685, 0.102, 0.9607], ["O", "2i", 0.4251, 0.7785, 0.1959], ["N", "2i", 0.3869, 0.5044, 0.3655], ["N", "2i", 0.3855, 0.847, 0.8233], ["Cl", "2i", 0.1668, 0.7894, 0.4681]], "relaxed_in": "r²SCAN+rVV10", "starting_structure": "a measured one from the Crystallography Open Database"}, "values": {"filled_shells": {"C 2p": {"electrons_per_atom": 2.7, "centre_eV": -5.28, "lower_mark_eV": -9.9, "upper_mark_eV": -1.1}, "H 1s": {"electrons_per_atom": 0.5, "centre_eV": -6.9, "lower_mark_eV": -10.4, "upper_mark_eV": -3.9}, "O 2p": {"electrons_per_atom": 4.9, "centre_eV": -3.98, "lower_mark_eV": -8.3, "upper_mark_eV": -1.3}, "N 2p": {"electrons_per_atom": 3.9, "centre_eV": -6.07, "lower_mark_eV": -10.7, "upper_mark_eV": -0.8}, "Cl 3p": {"electrons_per_atom": 5.1, "centre_eV": -3.26, "lower_mark_eV": -6.5, "upper_mark_eV": -1.4}}, "shares_within_0.3_eV_of_the_valence_band_top_percent": {"C 2p": 58, "O 2p": 20, "N 2p": 14, "Cl 3p": 7, "the rest": 1}, "shares_within_0.3_eV_of_the_conduction_band_bottom_percent": {"C 2p": 71, "N 2p": 12, "O 2p": 10, "H 1s": 1, "the rest": 5}, "shares_of_the_highest_filled_state_percent": {"C 2p": 53, "O 2p": 20, "N 2p": 16, "Cl 3p": 10, "the rest": 1}, "shares_of_the_lowest_empty_state_percent": {"C 2p": 70, "O 2p": 21, "H 1s": 2, "N 2p": 1, "the rest": 5}}, "ground_state": {"method": "r²SCAN+rVV10", "program": "our DFT code", "energy_above_hull_meV_per_atom": 182, "magnetic_order": "none"}, "notes_on_the_results": {"notes": ["What a shell has below the lowest energy that is counted, as in the 2s bands of N, O and F, is left out, so its count can be short. That limit may run through a band here, so the marks and centres of H 1s and N 2p may depend on it.", "The remaining notes are on the crystal's structure and ground state.", "Its volume ends 10% smaller and its cell's b ends 7% shorter than in the measured structure from which it began. The calculation leaves out thermal and zero-point expansion."]}, "run_times": {"this_property": ["Our DFT code, r²SCAN+rVV10 single point with density of states (70 atoms, 36 k-points, 294-point k-mesh for the density of states): 2.3 min on 16 vCPUs (AMD EPYC)."]}}